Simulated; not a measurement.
{"formula": "LiVCl3", "space_group": "C2/m", "property": "band gap", "method": {"name": "HSE06, without phonons or spin–orbit coupling", "program": "dft", "known_error": "In our tests on 44 magnetic insulators of 3d metals, HSE06 missed the measured gap, mostly an edge of absorption, by 0.7 eV on average, and was usually too wide."}, "notes": ["HSE06's band edges were sought on its k-mesh, at points where the ground state's bands lie at or near their edges, and where its own levels pointed to a narrower gap. So a place that symmetry doesn't fix is usually taken from those bands, and is only rough.", "Excitations within a partly filled d shell can absorb light far below this gap.", "Coordinates of k are in the reciprocal axes of the conventional cell.", "The remaining notes are on the crystal's structure and ground state.", "r²SCAN+U can choose the wrong magnetic order, or give one to a crystal that really has none."], "values": {"band_gap_eV": 4.42, "gap_type": "indirect, but nearly direct", "valence_top_at": "near k = (0.46, 0.06, −0.57)", "conduction_bottom_at": "near k = (0.29, 0.54, 0.21)", "least_direct_gap_eV": 4.45, "least_direct_gap_at": "zone-boundary point k = (0.5, 0.5, 0)", "sizes_of_the_largest_moments_within_atomic_spheres_μB": {"V": 2.5}}, "structure": {"cell": {"a": 6.422, "b": 11.018, "c": 6.511, "beta": 112.88}, "sites": [["Li", "4i", 0.1458, 0, 0.3456], ["V", "4g", 0, 0.3312, 0], ["Cl", "4i", 0.2579, 0, 0.7552], ["Cl", "8j", 0.2305, 0.3238, 0.7675]], "relaxed_in": "r²SCAN+U (U = 1 eV on V)", "starting_structure": "a calculated one from the Alexandria database"}, "ground_state": {"method": "r²SCAN+U", "program": "dft", "energy_above_hull_meV_per_atom": 23, "band_gap_eV": 3.34, "magnetic_order": "antiferromagnetic"}, "run_times": {"this_property": ["HSE06 single point with band energies (10 atoms, 3×3×3 k-mesh, bands at 8 k-points, spin-polarised): 30 s on 16 vCPUs (Intel Xeon)."]}}